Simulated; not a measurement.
{"formula": "Zr6AuSb2", "space_group": "P-62m", "property": "orbital make-up of the electronic states", "method": {"name": "r²SCAN, with Löwdin's projections of the states", "program": "our DFT code", "known_error": "In our tests on 61 crystals, our DFT code and VASP agreed within 0.05 eV on a centre and 1 point on a share nine times in ten, but another choice of orbitals often changes a share by 10 to 60% of itself, and typically moves a centre by 0.1 eV, or by 0.3 for an early metal's d and 0.7 for a metal's p."}, "notes": ["Our DFT code projects the states on free atoms' orbitals, made orthogonal by Löwdin's method, and our own script averages over energy, so counts and shares are approximate.", "A shell's centre is the mean energy of the middle 80% of its filled states, over all its element's atoms, and its marks are the means around their 10% and 90% points. Its count includes its share of the bonds, so a formally empty shell has one too.", "Energies are from the Fermi level, and states are counted down to −12 eV, or −17 for Zr 4d, Sb 5s and Sb 5p. A shell may have gaps between its marks, so its centre is a mean and needn't be a level. Weight in a distant band can pull a mark far out, and the centre too.", "Densities of states are of both spins, and are converged to about 5%, except beside narrow peaks and in dips. Those at the Fermi level are averaged over about 0.1 eV, so beside a steep edge they take in its tail.", "The rest of the states lies in shells that aren't named, such as most elements' outer s, or in no orbital, as between the atoms. Most metals' empty p shells aren't projected on, so their neighbours' counts and shares take in part of that weight.", "These states are calculated without spin–orbit coupling, which would split Au 5d and Sb 5p."], "values": {"filled_shells": {"Zr 4d": {"electrons_per_atom": 3.2, "centre_eV": -1.65, "lower_mark_eV": -5.1, "upper_mark_eV": -0.3}, "Au 5d": {"electrons_per_atom": 9.3, "centre_eV": -5.79, "lower_mark_eV": -6.0, "upper_mark_eV": -5.3}, "Sb 5s": {"electrons_per_atom": 1.5, "centre_eV": -10.22, "lower_mark_eV": -10.8, "upper_mark_eV": -8.3}, "Sb 5p": {"electrons_per_atom": 3.6, "centre_eV": -3.61, "lower_mark_eV": -4.9, "upper_mark_eV": -1.7}}, "states_at_the_fermi_level_per_eV_per_atom": 0.61, "mean_states_per_eV_per_atom_in_ranges_from_the_fermi_level": {"−1.5 to 0 eV": 1.02, "−0.3 to 0 eV": 0.75, "0 to 0.3 eV": 0.53, "0 to 1.5 eV": 0.78}, "shares_at_the_fermi_level_percent": {"Zr 4d": 86, "Sb 5p": 3, "Au 5d": 2, "the rest": 8}, "states_at_the_fermi_level_per_eV_per_atom_of_its_element": {"Zr 4d": 0.79, "Au 5d": 0.13, "Sb 5s": 0.007, "Sb 5p": 0.074}}, "structure": {"cell": {"a": 7.812, "c": 3.8}, "sites": [["Zr", "3f", 0.407, 0, 0], ["Zr", "3g", 0.7464, 0, 0.5], ["Au", "1a", 0, 0, 0], ["Sb", "2d", "1/3", "2/3", 0.5]], "relaxed_in": "r²SCAN", "starting_structure": "a calculated one from the Alexandria database"}, "ground_state": {"method": "r²SCAN", "program": "our DFT code", "energy_above_hull_meV_per_atom": 0, "magnetic_order": "none"}, "notes_on_the_results": {"notes": ["Within 1.5 eV of the Fermi level the density of states, per eV and atom and averaged over about 0.1 eV, is highest (1.40) at −0.80 eV. It stays above half of that from −1.43 to −0.08 eV. Within 1.5 eV of the Fermi level it is lowest (0.46) at +0.50 eV."]}, "run_times": {"this_property": ["Our DFT code, r²SCAN single point with density of states (9 atoms, 324 k-points, 1,700-point k-mesh for the density of states): 24 s on 16 vCPUs (AMD EPYC)."]}}